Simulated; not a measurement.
{"formula": "LiGdCu2F8", "space_group": "I222", "property": "refractive index and optical absorption", "method": {"name": "r²SCAN by independent particles, moved to HSE06's gap, without excitons, local fields, phonons or spin–orbit coupling", "program": "dft", "known_error": "We have no test on magnets, and in our tests on 54 other crystals with direct gaps over 1.2 eV, it missed the refractive index measured below the gap by 3% on average."}, "notes": ["The onsets share the error of HSE06's gap. In our tests on 44 magnetic insulators of 3d metals, HSE06 missed the measured gap, mostly an edge of absorption, by 0.7 eV on average, and was usually too wide.", "The remaining notes are on the crystal's structure and ground state.", "r²SCAN can choose the wrong magnetic order, or give one to a crystal that really has none."], "caution": "Some of these results are doubtful; see the notes after them.", "structure": {"cell": {"a": 4.933, "b": 5.498, "c": 10.481}, "sites": [["Li", "2a", 0, 0, 0], ["Gd", "2c", 0, 0, 0.5], ["Cu", "4j", 0, 0.5, 0.2808], ["F", "8k", 0.2132, 0.3341, 0.5933], ["F", "8k", 0.2209, 0.3494, 0.8448]], "relaxed_in": "r²SCAN", "starting_structure": "a calculated one, made by putting other elements into a structure from the Materials Project or the Crystallography Open Database and relaxing it with the learned potential PET-OMat"}, "values": {"refractive_index_at_long_wavelengths": 1.51, "electronic_permittivity": 2.29, "refractive_index_at_589_nm": 1.52, "refractive_index_at_589_nm_by_polarisation": {"along a": 1.51, "along b": 1.51, "along c": 1.54}, "birefringence_at_long_wavelengths": 0.028, "birefringence_at_589_nm": 0.029, "abbe_number": 81, "onset_of_direct_absorption_at_1_per_μm_eV": 5.32, "onset_above_band_gap_eV": 0.14, "onset_of_direct_absorption_at_10_per_μm_eV": 7.55, "direct_absorption_at_589_nm_per_μm": 0, "efficiency_of_an_ideal_solar_cell_0.5_μm_thick_by_direct_absorption_percent": 0.0}, "ground_state": {"method": "r²SCAN", "program": "dft", "energy_above_hull_meV_per_atom": 19, "magnetic_order": "ferrimagnetic"}, "notes_on_the_results": {"notes": ["Every transition is moved up by 3.39 eV, which makes the least direct gap 5.32 eV, as in HSE06. The band gap in HSE06 is 5.18 eV, and without phonons nothing is absorbed between the two.", "The transition across r²SCAN's least direct gap, at Γ, is forbidden or nearly so: its Kane energy 2|p|²/m is under 0.01 eV. No transition at that point up to 3.0 eV higher has a mean Kane energy of 1 eV.", "The polarisations' onsets lie close together: their spread, from where one reaches 1 per μm to where all do, is 0.02 eV.", "Up to 12 eV, the mean ε₂, smoothed by 0.1 eV, has 5 peaks, of which the lowest in energy and the most prominent are 0.33 at 5.5 eV, 0.63 at 7.7 eV, 1.2 at 9.0 eV and 0.68 at 10.4 eV.", "The shift exceeds the gap that it corrects, so the strength of the absorption near the edge is uncertain. Where that absorption is strong, the index is uncertain too, even at long wavelengths. In a magnet one shift for all transitions is crude, and those within an ion's own shell, which colour many such crystals, are missing. r²SCAN misplaces the f levels of Gd, so the transitions from or to them are unreliable.", "The remaining notes are on the crystal's structure and ground state.", "The crystal's relaxation began in space group I422 with 12 atoms in the primitive cell, and didn't keep that symmetry.", "Without a U, the gap in r²SCAN of a compound with moments on an open d shell can be several times too narrow."]}, "run_times": {"this_property": ["HSE06 single point with band energies (12 atoms, 48 k-points, bands at 4 k-points, spin-polarised): 54 s on 16 vCPUs (Intel Xeon).", "r²SCAN single point with independent-particle optics (12 atoms, 256 k-points, 105 bands, k·p interpolation between the k-points, spin-polarised): 76 s on 16 vCPUs (Intel Xeon).", "r²SCAN single point with independent-particle optics (12 atoms, 256 k-points, 1 k-point for the optics, 29 empty bands, spin-polarised): 69 s on 16 vCPUs (Intel Xeon).", "Together these used 53 vCPU-minutes."]}}